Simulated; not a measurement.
{"formula": "C14H14IN3", "space_group": "P-1", "property": "Bader charges", "method": {"name": "r²SCAN+rVV10, with Bader's analysis of the density", "program": "our DFT code", "known_error": "In our tests on over 100 crystals, our DFT code's and VASP's mean charges of an element differed by 0.01 e in the median, and by about 0.3 e at most, in perchlorates, where our DFT code's match a calculation with all the electrons."}, "notes": ["Sites are numbered by element in the order of the structure's list, and are given only where an element's atoms differ by 0.05 e or more.", "A Bader charge is not an oxidation state: in a salt it's usually smaller, and in an alloy it also counts how the atoms share the space.", "Our own script averages the atoms' charges, and gives any maximum of the density on a bond between two like atoms of a non-metal or metalloid to those atoms.", "The values leave out spin–orbit coupling.", "The remaining notes are on the crystal's structure and ground state.", "With spin–orbit coupling a gap in r²SCAN+rVV10 is usually too narrow, so it needn't be nearer the real one than the gap without."], "caution": "The crystal's structure or ground state is in some doubt; see the notes after the results.", "values": {"mean_charges_e": {"C": 0.24, "H": 0.09, "N": -1.3, "I": -0.73}, "charges_of_unlike_sites_e": {"C1": 0.3, "C2": -0.03, "C3": 0.39, "C4": -0.06, "C5": 0.02, "C6": 0.48, "C7": 0.02, "C8": 1.06, "C9": 0.03, "C10": 0.46, "C11": 0.27, "C12": 0.46, "C13": -0.06, "C14": -0.04, "H1": 0.05, "H2": 0.09, "H3": 0.08, "H4": 0.08, "H5": 0.08, "H6": 0.1, "H7": 0.13, "H8": 0.12, "H9": 0.07, "H10": 0.14, "H11": 0.16, "H12": 0.06, "H13": 0.1, "H14": 0.08, "N1": -1.33, "N2": -1.34, "N3": -1.23}, "mean_basin_volumes_Å3": {"C": 9.9, "H": 6.1, "N": 12.7, "I": 55.6}}, "structure": {"cell": {"a": 7.519, "b": 9.856, "c": 9.978, "alpha": 65.11, "beta": 73.58, "gamma": 76.7}, "sites": [["C", "2i", 0.0181, 0.4001, 0.2646], ["C", "2i", 0.1365, 0.6999, 0.0044], ["C", "2i", 0.2069, 0.5525, 0.0172], ["C", "2i", 0.2124, 0.8128, 0.8732], ["C", "2i", 0.2335, 0.0781, 0.3185], ["C", "2i", 0.2427, 0.9236, 0.3874], ["C", "2i", 0.2601, 0.1468, 0.1609], ["C", "2i", 0.2669, 0.3077, 0.0775], ["C", "2i", 0.2896, 0.0543, 0.0798], ["C", "2i", 0.2972, 0.9007, 0.155], ["C", "2i", 0.288, 0.6726, 0.3813], ["C", "2i", 0.3446, 0.5167, 0.9028], ["C", "2i", 0.3541, 0.7797, 0.7604], ["C", "2i", 0.422, 0.6326, 0.7729], ["H", "2i", -0.0596, 0.3094, 0.2875], ["H", "2i", 0.0286, 0.7255, 0.0924], ["H", "2i", 0.0789, 0.3761, 0.361], ["H", "2i", 0.0777, 0.4954, 0.7537], ["H", "2i", 0.1639, 0.9305, 0.8556], ["H", "2i", 0.1543, 0.6386, 0.3925], ["H", "2i", 0.2165, 0.1409, 0.3892], ["H", "2i", 0.2306, 0.8648, 0.5081], ["H", "2i", 0.3199, 0.6381, 0.4916], ["H", "2i", 0.3064, 0.1032, 0.9577], ["H", "2i", 0.3261, 0.8231, 0.0983], ["H", "2i", 0.4111, 0.8728, 0.6616], ["H", "2i", 0.4009, 0.6252, 0.3114], ["H", "2i", 0.4697, 0.3897, 0.3164], ["N", "2i", 0.1621, 0.417, 0.1285], ["N", "2i", 0.2752, 0.8373, 0.3065], ["N", "2i", 0.377, 0.3634, 0.9425], ["I", "2i", 0.2437, 0.2335, 0.6306]], "relaxed_in": "r²SCAN+rVV10", "starting_structure": "a measured one from the Crystallography Open Database"}, "ground_state": {"method": "r²SCAN+rVV10", "program": "our DFT code", "energy_above_hull_meV_per_atom": 179, "magnetic_order": "none"}, "notes_on_the_results": {"notes": ["The remaining notes are on the crystal's structure and ground state.", "In our tests on crystals of molecules, so narrow a gap in r²SCAN+rVV10 was typically 25 to 40% narrower than HSE06's, which may itself be too narrow."]}, "run_times": {"this_property": ["Our DFT code, r²SCAN+rVV10 single point with Bader charges (64 atoms, 72 k-points): 30 s on 16 vCPUs (AMD EPYC)."]}}